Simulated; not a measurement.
{"material": "Ir(111) on B-ended ZrB₂(0001) (aluminium diboride structure)", "family": "metal films on ceramics with which they would react", "design": {"metal": "Ir(111)", "substrate": "ZrB2(0001):B"}, "interface": "Ir(111) on B-ended ZrB₂(0001) (aluminium diboride structure)", "metal_structure": "fcc", "model": "A clean film on a clean face, at 0 K. It is strained to a common cell with at least six of its atoms to a layer, and never to a smaller one or a multiple of that, even where the two lattices match, so it usually meets the face at many different sites. The work of adhesion is the work to part them, or twice the metal's surface energy if that is less. The contact angle follows from it by the Young–Dupré equation.", "method": "r²SCAN+rVV10 with PAW at 450 eV, in the DFT code. The learned potential PET-MAD searched for the face's reconstruction and the film's placing, and DFT relaxed the lowest that it found, with the ceramic's lower half held and the film's outer layers rigid. There is no dipole correction. The metal's surface energy is for the film's own strain, by r²SCAN+rVV10, with its own PAW datasets and a smooth cutoff centred on 570 eV. The crystal was strained in the plane as the film is, and its planes' spacing was relaxed. A slab of eight such planes, with one cell in the plane and so no room to reconstruct, was relaxed, and counted from that crystal. With no strain that method gives 2.95 J/m², against 2.91 at 450 eV in the DFT code. Each material's crystal, the ceramic's surface energy and an insulator's band edges were calculated once beforehand, and aren't among this design's timed runs. The crystals and edges are from the DFT code, and a surface energy whose method isn't given above is from the DFT code.", "check_against_measurements": {"summary": "This method failed its check. On 45 pairs that would react, changes in the work of adhesion were 1.3 J/m² from those of liquid drops, mostly read at second hand, where 0.45 was allowed and predicting none gives 0.94. Under half of the large changes had the right sign. The drops' works were divided by 0.78, for temperature. A real drop lies on the products of its reaction, while this film lies on the unreacted crystal. The angle was not scored, and the height and any barrier are unchecked.", "properties": {}}, "caution": "Some of these results are doubtful; see the notes after them.", "work_of_adhesion_J_per_m2": 5.27, "work_to_part_J_per_m2": 5.27, "work_to_part_before_sides_relax_J_per_m2": 5.69, "work_to_part_by_PET_MAD_J_per_m2": 4.13, "given_back_as_sides_relax_J_per_m2": {"film": 0.29, "ceramic": 0.13}, "contact_angle_degrees": 42, "metal_surface_energy_J_per_m2": 3.03, "ceramic_surface_energy_mean_of_both_faces_J_per_m2": 4.35, "first_layer_above_highest_ceramic_atom_angstrom": 1.9, "first_layer_to_nearest_ceramic_atom": {"Ir–B": {"least_angstrom": 2.12, "mean_angstrom": 2.2, "film_atoms": 9, "film_atoms_near_the_least": 9, "near_means_within_angstrom": 0.35}, "Ir–Zr": {"least_angstrom": 3.27, "mean_angstrom": 3.87, "film_atoms": 9, "film_atoms_near_the_least": 1, "near_means_within_angstrom": 0.35}}, "in_the_top_angstrom_of_a_cell_of_the_bare_face": "2 B", "area_angstrom2": 60.7, "film_principal_strains": [0.0292, 0.0292], "angle_as_laid_between_film_shortest_in_plane_bond_and_face_shortest_repeat_degrees": 19.1, "k_mesh": [4, 4, 1], "structure_relaxed_by_PET_MAD": {"cell_angstrom": [[-7.91, 2.74, 0.0], [-6.328, -5.48, 0.0], [0.0, 0.0, 28.318]], "elements": ["B", "B", "B", "B", "B", "B", "B", "B", "B", "B", "B", "B", "B", "B", "Zr", "Zr", "Zr", "Zr", "Zr", "Zr", "Zr", "B", "B", "B", "B", "B", "B", "B", "B", "B", "B", "B", "B", "B", "B", "Zr", "Zr", "Zr", "Zr", "Zr", "Zr", "Zr", "B", "B", "B", "B", "B", "B", "B", "B", "B", "B", "B", "B", "B", "B", "Zr", "Zr", "Zr", "Zr", "Zr", "Zr", "Zr", "Ir", "Ir", "Ir", "Ir", "Ir", "Ir", "Ir", "Ir", "Ir", "Ir", "Ir", "Ir", "Ir", "Ir", "Ir", "Ir", "Ir", "Ir", "Ir", "Ir", "Ir", "Ir", "Ir", "Ir", "Ir", "Ir", "Ir", "Ir", "Ir", "Ir", "Ir", "Ir", "Ir", "Ir", "Ir", "Ir"], "positions_angstrom": [[-4.749, 0.892, 14.277], [-9.468, -1.822, 14.277], [-7.893, -4.601, 14.301], [-6.325, -1.826, 14.159], [-12.672, -1.811, 14.278], [-3.139, -1.799, 14.296], [-7.944, 0.918, 14.298], [-9.475, -3.67, 14.28], [-7.87, -0.91, 14.292], [-6.348, -3.624, 14.289], [-4.759, -0.948, 14.294], [-11.067, -0.892, 14.28], [-1.58, -0.914, 14.154], [-6.348, 1.821, 14.28], [-11.071, -2.739, 12.541], [-9.485, 0.004, 12.497], [-7.905, -2.74, 12.497], [-6.328, 0.0, 12.494], [-4.743, -2.735, 12.498], [-3.162, -0.001, 12.495], [-7.91, 2.744, 12.496], [-4.744, 0.919, 10.741], [-9.494, -1.828, 10.741], [-7.91, -4.566, 10.738], [-6.326, -1.826, 10.732], [-12.65, -1.827, 10.742], [-3.16, -1.827, 10.738], [-7.908, 0.917, 10.738], [-9.494, -3.651, 10.741], [-7.909, -0.915, 10.738], [-6.324, -3.652, 10.738], [-4.746, -0.912, 10.738], [-11.072, -0.917, 10.742], [-1.58, -0.913, 10.731], [-6.323, 1.829, 10.742], [-11.074, -2.74, 8.962], [-9.492, 0.0, 8.962], [-7.91, -2.74, 8.962], [-6.328, 0.0, 8.962], [-4.746, -2.74, 8.962], [-3.164, 0.0, 8.962], [0.0, 0.0, 8.962], [-4.746, 0.914, 7.189], [-9.492, -1.826, 7.189], [-7.91, -4.566, 7.189], [-6.328, -1.826, 7.189], [-12.655, -1.826, 7.189], [-3.164, -1.826, 7.189], [-7.91, 0.914, 7.189], [-9.493, -3.654, 7.189], [-7.911, -0.914, 7.189], [-6.329, -3.654, 7.189], [-4.747, -0.914, 7.189], [-11.074, -0.914, 7.189], [-1.583, -0.914, 7.189], [-6.329, 1.826, 7.189], [-11.074, -2.74, 5.5], [-9.492, -0.0, 5.5], [-7.91, -2.74, 5.5], [-6.328, -0.0, 5.5], [-4.746, -2.74, 5.5], [-3.164, 0.0, 5.5], [-0.0, 0.0, 5.5], [-15.822, -3.648, 16.271], [-13.72, -1.746, 16.244], [-17.889, -5.447, 16.243], [-13.232, -4.54, 16.245], [-11.076, -2.737, 15.642], [-15.227, -6.42, 16.243], [-18.52, -2.779, 16.245], [-16.344, -0.959, 16.243], [-20.567, -4.56, 16.276], [-17.391, -3.931, 18.461], [-15.282, -2.147, 18.461], [-19.487, -5.779, 18.45], [-14.791, -4.866, 18.461], [-12.642, -3.036, 18.438], [-16.881, -6.706, 18.439], [-20.051, -3.016, 18.451], [-17.939, -1.2, 18.439], [-22.163, -4.887, 18.449], [-18.985, -4.256, 20.604], [-16.876, -2.43, 20.604], [-14.767, -0.603, 20.604], [-16.349, -5.17, 20.604], [-14.239, -3.343, 20.604], [-12.13, -1.516, 20.604], [-13.712, -6.083, 20.604], [-11.603, -4.256, 20.604], [-9.494, -2.43, 20.604], [-15.821, -3.647, 22.818], [-13.712, -1.821, 22.818], [-17.931, -5.474, 22.818], [-13.185, -4.561, 22.818], [-11.075, -2.734, 22.818], [-15.294, -6.387, 22.818], [-18.458, -2.734, 22.818], [-16.349, -0.907, 22.818], [-20.567, -4.561, 22.818]]}, "structure_relaxed_by_DFT": {"cell_angstrom": [[-7.91, 2.74, 0.0], [-6.328, -5.48, 0.0], [0.0, 0.0, 28.318]], "elements": ["B", "B", "B", "B", "B", "B", "B", "B", "B", "B", "B", "B", "B", "B", "Zr", "Zr", "Zr", "Zr", "Zr", "Zr", "Zr", "B", "B", "B", "B", "B", "B", "B", "B", "B", "B", "B", "B", "B", "B", "Zr", "Zr", "Zr", "Zr", "Zr", "Zr", "Zr", "B", "B", "B", "B", "B", "B", "B", "B", "B", "B", "B", "B", "B", "B", "Zr", "Zr", "Zr", "Zr", "Zr", "Zr", "Zr", "Ir", "Ir", "Ir", "Ir", "Ir", "Ir", "Ir", "Ir", "Ir", "Ir", "Ir", "Ir", "Ir", "Ir", "Ir", "Ir", "Ir", "Ir", "Ir", "Ir", "Ir", "Ir", "Ir", "Ir", "Ir", "Ir", "Ir", "Ir", "Ir", "Ir", "Ir", "Ir", "Ir", "Ir", "Ir", "Ir"], "positions_angstrom": [[-4.753, 0.908, 14.264], [-9.484, -1.829, 14.266], [-7.903, -4.59, 14.253], [-6.328, -1.826, 14.131], [-12.658, -1.818, 14.265], [-3.147, -1.809, 14.25], [-7.933, 0.919, 14.249], [-9.486, -3.662, 14.253], [-7.879, -0.904, 14.259], [-6.35, -3.633, 14.257], [-4.752, -0.943, 14.258], [-11.068, -0.904, 14.254], [-1.581, -0.914, 14.131], [-6.338, 1.825, 14.252], [-11.073, -2.739, 12.523], [-9.497, -0.007, 12.5], [-7.918, -2.74, 12.501], [-6.323, 0.007, 12.5], [-4.742, -2.747, 12.501], [-3.167, 0.009, 12.5], [-7.901, 2.739, 12.5], [-4.747, 0.918, 10.734], [-9.495, -1.83, 10.734], [-7.912, -4.569, 10.734], [-6.328, -1.827, 10.727], [-12.652, -1.828, 10.734], [-3.162, -1.827, 10.734], [-7.911, 0.916, 10.734], [-9.496, -3.652, 10.734], [-7.909, -0.917, 10.735], [-6.325, -3.651, 10.734], [-4.749, -0.912, 10.734], [-11.072, -0.918, 10.734], [-1.582, -0.913, 10.727], [-6.324, 1.83, 10.734], [-11.074, -2.74, 8.962], [-9.492, 0.0, 8.962], [-7.91, -2.74, 8.962], [-6.328, 0.0, 8.962], [-4.746, -2.74, 8.962], [-3.164, 0.0, 8.962], [0.0, 0.0, 8.962], [-4.746, 0.914, 7.189], [-9.492, -1.826, 7.189], [-7.91, -4.566, 7.189], [-6.328, -1.826, 7.189], [-12.655, -1.826, 7.189], [-3.164, -1.826, 7.189], [-7.91, 0.914, 7.189], [-9.493, -3.654, 7.189], [-7.911, -0.914, 7.189], [-6.329, -3.654, 7.189], [-4.747, -0.914, 7.189], [-11.074, -0.914, 7.189], [-1.583, -0.914, 7.189], [-6.329, 1.826, 7.189], [-11.074, -2.74, 5.5], [-9.492, 0.0, 5.5], [-7.91, -2.74, 5.5], [-6.328, 0.0, 5.5], [-4.746, -2.74, 5.5], [-3.164, 0.0, 5.5], [-0.0, 0.0, 5.5], [-15.826, -3.648, 16.249], [-13.738, -1.741, 16.212], [-17.891, -5.44, 16.203], [-13.24, -4.543, 16.204], [-11.08, -2.739, 15.797], [-15.214, -6.412, 16.21], [-18.52, -2.796, 16.211], [-16.34, -0.962, 16.204], [-20.568, -4.562, 16.246], [-17.391, -3.949, 18.41], [-15.298, -2.141, 18.41], [-19.498, -5.779, 18.403], [-14.78, -4.856, 18.41], [-12.64, -3.044, 18.374], [-16.889, -6.704, 18.375], [-20.048, -3.026, 18.402], [-17.938, -1.197, 18.375], [-22.158, -4.877, 18.402], [-18.986, -4.257, 20.535], [-16.877, -2.43, 20.535], [-14.767, -0.604, 20.535], [-16.349, -5.17, 20.535], [-14.24, -3.344, 20.535], [-12.131, -1.517, 20.535], [-13.713, -6.084, 20.535], [-11.603, -4.257, 20.535], [-9.494, -2.43, 20.535], [-15.822, -3.648, 22.748], [-13.713, -1.822, 22.748], [-17.931, -5.475, 22.748], [-13.185, -4.562, 22.748], [-11.076, -2.735, 22.748], [-15.295, -6.388, 22.748], [-18.459, -2.735, 22.748], [-16.349, -0.908, 22.748], [-20.568, -4.562, 22.748]]}, "notes_on_the_results": {"warnings": ["To fit the cell, the film's area is enlarged by over 5%. The metal's surface energy is that strained film's. The comparison with measurements used unstrained ones, so it doesn't test this one.", "The work to part, the contact angle and any cap on the work of adhesion are the strained film's too. A thick film or a drop would shed the strain, and its values would need a less strained cell.", "By PET-MAD's energies of known phases, these two would react, by 0.12 eV an atom. This is their contact before any new phase has grown."]}, "run_times": ["search of a film's placings with PET-MAD (99 atoms): 69 s on 16 vCPUs (AMD EPYC).", "r²SCAN+rVV10 relaxation of a slab, 5 runs (36 to 99 atoms): 28 to 843 s each on 16 vCPUs (AMD EPYC, Intel Xeon).", "r²SCAN+rVV10 relaxation of a metal's crystal and slab, 2 runs (8 atoms): 57 to 134 s each on 16 vCPUs (Intel Xeon)."]}